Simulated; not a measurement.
{"formula": "Ag2CdSnSe2S2", "space_group": "Fmm2", "property": "Raman spectrum", "method": {"name": "harmonic modes at Γ, from force constants by displacements in r²SCAN+rVV10, and Born charges and Raman tensors by perturbation theory in r²SCAN, with Placzek's formula for a powder's areas at 532 nm and 300 K, off resonance", "program": "The DFT code, with our own scripts for the modes, their symmetries and their areas", "known_error": "In our tests on 40 insulators, half of 110 measured Raman lines were met within 1.4%, and nine in ten within 7%."}, "notes": ["Strongest means of largest area. Widths aren't calculated, and a narrow line may stand taller.", "Only a few kinds of bond are examined in naming a mode's motion, so it may also stretch others.", "The values leave out spin–orbit coupling.", "The remaining notes are on the crystal's structure and ground state.", "r²SCAN+rVV10 puts Cu's and Ag's filled d levels too high, so such a compound's gap is typically 0.6 to 1.1 eV too narrow, and can close."], "caution": "Some of these results are doubtful; see the notes after them.", "values": {"lines_allowed_by_symmetry": 21, "strongest_line_cm-1": null, "strongest_line_percent_of_area": null, "strongest_line_efficiency_1e-9_per_cm_per_sr": null, "total_efficiency_1e-9_per_cm_per_sr": null, "lines": [{"frequency_cm-1": 21, "symmetry": "B1", "area_percent_of_strongest": null, "kinetic_energy_and_motion": "Ag 37%, Cd 33%"}, {"frequency_cm-1": 29, "symmetry": "B2", "area_percent_of_strongest": null, "kinetic_energy_and_motion": "Ag 52%, Cd 26%, Se 15%"}, {"frequency_cm-1": 34, "symmetry": "A2", "area_percent_of_strongest": null, "kinetic_energy_and_motion": "Ag 82%"}, {"frequency_cm-1": 53, "symmetry": "B2", "area_percent_of_strongest": null, "kinetic_energy_and_motion": "Ag 68%, Se 16%"}, {"frequency_cm-1": 60, "symmetry": "A1", "area_percent_of_strongest": null, "kinetic_energy_and_motion": "Cd 53%, Sn 27%"}, {"frequency_cm-1": 61, "symmetry": "B1", "area_percent_of_strongest": null, "kinetic_energy_and_motion": "Ag 70%"}, {"frequency_cm-1": 114, "symmetry": "B2", "area_percent_of_strongest": null, "kinetic_energy_and_motion": "Cd 33%, Ag 29%, Sn 19%"}, {"frequency_cm-1": 117, "symmetry": "A1", "area_percent_of_strongest": null, "kinetic_energy_and_motion": "Ag 66%"}, {"frequency_cm-1": 126, "symmetry": "B1", "area_percent_of_strongest": null, "kinetic_energy_and_motion": "Ag 35%, Cd 27%, Se 20%"}, {"frequency_cm-1": 139, "symmetry": "B1", "area_percent_of_strongest": null, "kinetic_energy_and_motion": "Se 48%, Ag 23%, Sn 20%"}, {"frequency_cm-1": 158, "symmetry": "A2", "area_percent_of_strongest": null, "kinetic_energy_and_motion": "Se 84%"}, {"frequency_cm-1": 170, "symmetry": "B2", "area_percent_of_strongest": null, "kinetic_energy_and_motion": "Se 70%, Cd 23%"}, {"frequency_cm-1": 179, "symmetry": "A1", "area_percent_of_strongest": null, "kinetic_energy_and_motion": "Se 79%, Cd 18%"}, {"frequency_cm-1": 217, "symmetry": "A1", "area_percent_of_strongest": null, "kinetic_energy_and_motion": "Se 72%, Sn 22%"}, {"frequency_cm-1": 218, "symmetry": "B2", "area_percent_of_strongest": null, "kinetic_energy_and_motion": "S 48%, Sn 25%, Se 19%; stretches Ag–S"}, {"frequency_cm-1": 235, "symmetry": "B2", "area_percent_of_strongest": null, "kinetic_energy_and_motion": "Se 39%, S 35%, Sn 21%; stretches Ag–S"}, {"frequency_cm-1": 244, "symmetry": "B1", "area_percent_of_strongest": null, "kinetic_energy_and_motion": "S 84%"}, {"frequency_cm-1": 255, "symmetry": "A1", "area_percent_of_strongest": null, "kinetic_energy_and_motion": "S 89%"}, {"frequency_cm-1": 261, "symmetry": "A2", "area_percent_of_strongest": null, "kinetic_energy_and_motion": "S 93%; stretches Ag–S"}, {"frequency_cm-1": 317, "symmetry": "B1", "area_percent_of_strongest": null, "kinetic_energy_and_motion": "S 81%, Sn 18%; stretches Sn–S"}, {"frequency_cm-1": 324, "symmetry": "A1", "area_percent_of_strongest": null, "kinetic_energy_and_motion": "S 87%; stretches Sn–S"}], "optical_modes_by_where_symmetry_allows_them": {"Raman": "3A2", "Raman and infrared": "6A1 + 6B1 + 6B2"}, "mean_electronic_permittivity": 8.11}, "structure": {"cell": {"a": 8.147, "b": 8.372, "c": 12.096}, "sites": [["Ag", "8b", 0.25, 0.25, 0], ["Cd", "4a", 0, 0, 0.2307], ["Sn", "4a", 0, 0, 0.7364], ["Se", "8c", 0, 0.2445, 0.8604], ["S", "8d", 0.2376, 0, 0.6143]], "relaxed_in": "r²SCAN+rVV10", "starting_structure": "a calculated one from the Open Quantum Materials Database"}, "ground_state": {"method": "r²SCAN+rVV10", "program": "dft", "energy_above_hull_meV_per_atom": 24, "magnetic_order": "none"}, "notes_on_the_results": {"notes": ["In r²SCAN+rVV10 the least direct gap is only 0.31 eV, under our limit of 0.7 eV, below which a response of third order depends strongly on the gap, and may not be converged. So the lines' areas are unsettled, and nothing that rests on them counts as a value.", "Its lines under 50 cm⁻¹ aren't counted among the strongest, in the shares or in the efficiencies. They lie close to the laser's own line, and their areas go nearly as the inverse square of an unsure frequency. As calculated, and in percent of the strongest line above 50 cm⁻¹, those areas are 41 at 21, under 1 at 29 and 6 at 34 cm⁻¹.", "By the unsettled areas, the line of largest area above 50 cm⁻¹, at 217 cm⁻¹ and of symmetry A1, has an efficiency of 28669 × 10⁻⁹ per cm and steradian, and 43% of the area of all the transverse lines above 50 cm⁻¹. Together, they have 66759 × 10⁻⁹ per cm and steradian.", "A spectrum might not resolve the strongest and the line at 218.1 cm⁻¹. As one line, they would have an efficiency of 35781 × 10⁻⁹ per cm and steradian, but only vibrations that symmetry makes equal count as one line here.", "In the vibration at 217 cm⁻¹, with the largest move of an atom taken as 0.1 Å, the first-order changes of length include +0.02 Å for Ag–S (2.51 Å long), −0.14 Å for Sn–Se (2.54 Å long), +0.04 Å for Ag–Se (2.65 Å long) and +0.02 Å for Cd–Se (2.65 Å long).", "With a least direct gap of only 0.31 eV in r²SCAN+rVV10, the Raman strengths are rough, and in our test a gap of 1.2 eV gave ZnO the wrong strongest line. They grow fast as a gap narrows, so any error in the gap shows in them, and a laser of 2.33 eV that is near the real gap, or above it, gives other strengths, by resonance.", "Polar modes are given at their transverse frequencies, with only the Raman area that is scattered within about 15 cm⁻¹ of those. Their longitudinal and oblique waves scatter at other frequencies, up to 337 cm⁻¹, and are left out of the lines, the total and the shares.", "A separate calculation of its harmonic spectrum, by frozen waves, found no imaginary mode at its own wavevectors."]}, "run_times": {"this_property": ["r²SCAN+rVV10 finite-difference Γ-point phonons with their ground state (8 atoms, 180 k-points): 1.9 min on 16 vCPUs (AMD EPYC).", "r²SCAN DFPT permittivity and Born charges with their ground state (8 atoms, 180 k-points, further k-points of its own for the field's response): 62 s on 16 vCPUs (AMD EPYC).", "r²SCAN DFPT Raman tensors and χ⁽²⁾ with their ground state (8 atoms, 4×4×4 k-mesh, 7×7×7 k-mesh for the density and further k-points of its own for the field's response): 13 min on 16 vCPUs (AMD EPYC).", "Together these used 4.2 vCPU-hours."]}}